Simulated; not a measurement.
{"formula": "SrGe2P2", "space_group": "P4_2mc", "property": "point defect", "of": {"defect": "O on P's site"}, "method": {"name": "r²SCAN supercell at one k-point, searched from several starting structures in PBEsol, corrected for its size, and set against HSE06's band edges", "program": "VASP 6.6.1, with our DFT code for the band edges and the permittivity, and pydefect 0.10.1 for the correction"}, "notes": ["Charges from +3 to −1 were calculated, in a supercell of 60 atoms whose images lie 10.7 Å apart. There, at one mean-value k-point, away from Γ, VASP relaxed 20 defect structures with PBEsol, and then, with r²SCAN, the best at each charge that the defect held. A relaxation stops, often at its first step in the second functional, once it is predicted to gain under 4 meV more in the first or 8 meV in the second, and that gain is counted. One that runs out of steps may have up to 50 meV left. The size correction (after Kumagai and Oba) uses a static permittivity of 17 to 21 by axis.", "O₂ is taken as no richer than at 1000 K and 1 bar, and all else is at 0 K.", "Only the nearest neighbours are listed, so longer bonds may be left out."], "caution": "Some of these results are doubtful; see the notes after them.", "structure": {"cell": {"a": 7.532, "c": 8.321}, "sites": [["Sr", "2a", 0, 0, 0], ["Sr", "2c", 0, 0.5, 0.0297], ["Ge", "4e", 0.1655, 0.5, 0.6195], ["Ge", "4e", 0.3301, 0.5, 0.3674], ["P", "8f", 0.2302, 0.2433, 0.7603]], "relaxed_in": "r²SCAN", "starting_structure": "a guess, made by putting other elements into another crystal's structure, and relaxing or resizing it with learned potentials"}, "values": {"host_band_gap_eV": 1.12, "stable_charges": [1, -1], "transition_levels": [{"charges": "+1/-1", "above_valence_band_eV": 0.74, "below_conduction_band_eV": 0.38}], "formation_energy_with_fermi_level_at_valence_band_top_eV": {"+1": 1.72, "-1": 3.2}, "formation_energy_with_fermi_level_in_mid_gap_eV": 2.28, "growth_for_these_energies": {"favours_the_defect": "most", "chemical_potentials_from_elements_at_0_K_eV": {"O": -4.11, "P": -0.17}, "in_equilibrium_with": ["the phases into which the crystal would decompose, in its place", "elemental Ge", "solid SrP₃ from the Materials Project", "solid Sr₃Ge₂P₄ from the Materials Project", "solid Sr₃(PO₄)₂ from the Materials Project"]}}, "ground_state": {"method": "r²SCAN", "program": "our DFT code", "energy_above_hull_meV_per_atom": 21, "magnetic_order": "none"}, "notes_on_the_results": {"notes": ["Aligned by the mean electrostatic potential, HSE06's valence-band top lies 0.23 eV below r²SCAN's, and its conduction-band bottom 0.14 eV above r²SCAN's, whose gap is 0.75 eV with the supercell's settings. Unless it is said below, a deep level stays put while those edges move, so its depth changes by that edge's shift.", "The level (+1/−1) takes more than one electron at once (negative U), and there the charge 0 lies 0.37 eV higher by a hydrogen-like estimate.", "At a charge of +1, it has 2 Ge at 1.89 Å, where P had 2 Ge at 2.31 Å, and lies 0.7 Å off the site. At a charge of −1, it has 1 Ge at 1.84 Å, where P had 2 Ge at 2.31 Å (of which 1 Ge is now 2.65 Å away), and lies 1.2 Å off the site.", "These energies put the crystal 21 meV per atom above its competing phases of other formulas, which is within the functional's error, so it is taken as level with them, which narrows the chemical potentials' range or fixes them.", "With the Fermi level at the valence-band top, the formation energy is 3.13 eV at a charge of +3. By these runs that charge is never stable, and in a larger cell the defect may not keep it.", "The remaining notes are on the crystal's structure and ground state.", "At its size, the gap in r²SCAN is typically 20 to 40% too narrow, by our tests, and can be under half the real one."], "on_the_method": {"known_error": "Twenty donors' levels were 0.15 eV from measured ones on average, but the seven deeper than 0.1 eV were 0.4 off and the worst 1.4; formation energies were 0.5 eV off for Schottky and Frenkel pairs, nearly all in halides, and a like calculation of neutral oxygen vacancies was 0.8 eV off."}}, "run_times": {"this_property": ["Our DFT code, r²SCAN single point (20 atoms, 3×3×3 k-mesh): 15 s on 4 vCPUs (AMD EPYC).", "Our DFT code, HSE06 single point with band energies (20 atoms, 32 k-points, bands at 2 k-points): 2.7 min on 16 vCPUs (AMD EPYC).", "Our DFT code, r²SCAN single point with band energies (20 atoms, 54 k-points, bands at 4 k-points): 21 s on 4 vCPUs (AMD EPYC).", "Our DFT code, r²SCAN DFPT Γ-point phonons, permittivity and Born charges with their ground state (20 atoms, 48 k-points, 6×6×6 k-mesh for the density and further k-points of its own for the field's response): 3.0 min on 16 vCPUs (Intel Xeon).", "pydefect, finite-size charge corrections, 19 runs: 2 to 3 s each on 4 vCPUs, summing to 47 s.", "Its runs, timed or not, include those on the perfect crystal, and any on an element, but not those behind its hull of competing phases."]}}